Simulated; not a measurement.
{"formula": "BaLa2BeS5", "space_group": "P2_1/c", "property": "electric field gradients and quadrupole couplings", "method": {"name": "r²SCAN", "program": "dft", "known_error": "In our tests on 74 crystals, 83 quadrupole couplings of various elements lay typically 10% from the measured ones, and within 25% four times in five, though small ones can be far off."}, "notes": ["The gradients are for atoms at rest. Vzz is the tensor's principal value of largest size. A coupling is the size of eQVzz/h, for the isotope's tabulated quadrupole moment Q (Stone, IAEA, INDC(NDS)-0833, 2021). A site's number counts its element's sites in the structure's order.", "The remaining notes are on the crystal's structure and ground state.", "The gap in r²SCAN is typically 20 to 30% too narrow, by our tests."], "caution": "Some of these results are doubtful; see the notes after them.", "values": {"sites": {"Ba": {"Vzz_1e21_V_per_m2": 4.15, "asymmetry": 0.64, "isotope": "137Ba", "quadrupole_coupling_size_MHz": 23.7, "highest_NQR_line_MHz": 12.6}, "La1": {"Vzz_1e21_V_per_m2": 4.59, "asymmetry": 0.58, "Vzz_axis": "at 68° to its shortest bond (to S)", "isotope": "139La", "quadrupole_coupling_size_MHz": 22.8, "highest_NQR_line_MHz": 4.72}, "La2": {"Vzz_1e21_V_per_m2": 7.32, "asymmetry": 0.82, "Vzz_axis": "at 90° to its shortest bond (to S)", "isotope": "139La", "quadrupole_coupling_size_MHz": 36.4, "highest_NQR_line_MHz": 7.25}, "Be": {"Vzz_1e21_V_per_m2": -0.119, "asymmetry": 0.68, "isotope": "9Be", "quadrupole_coupling_size_MHz": 0.152, "highest_NQR_line_MHz": 0.082}, "S1": {"Vzz_1e21_V_per_m2": 2.25, "asymmetry": 0.06, "isotope": "33S", "quadrupole_coupling_size_MHz": 3.77, "highest_NQR_line_MHz": 1.89}, "S2": {"Vzz_1e21_V_per_m2": 1.64, "asymmetry": 0.28, "isotope": "33S", "quadrupole_coupling_size_MHz": 2.75, "highest_NQR_line_MHz": 1.39}, "S3": {"Vzz_1e21_V_per_m2": 1.67, "asymmetry": 0.93, "isotope": "33S", "quadrupole_coupling_size_MHz": 2.8, "highest_NQR_line_MHz": 1.59}, "S4": {"Vzz_1e21_V_per_m2": 2.4, "asymmetry": 0.06, "isotope": "33S", "quadrupole_coupling_size_MHz": 4.03, "highest_NQR_line_MHz": 2.01}, "S5": {"Vzz_1e21_V_per_m2": -1.39, "asymmetry": 0.74, "isotope": "33S", "quadrupole_coupling_size_MHz": 2.34, "highest_NQR_line_MHz": 1.27}}}, "structure": {"cell": {"a": 8.931, "b": 7.992, "c": 11.735, "beta": 90.66}, "sites": [["Ba", "4e", 0.0176, 0.0754, 0.3284], ["La", "4e", 0.2517, 0.591, 0.4834], ["La", "4e", 0.4856, 0.0715, 0.3219], ["Be", "4e", 0.2554, 0.1904, 0.6053], ["S", "4e", 0.0544, 0.1895, 0.0658], ["S", "4e", 0.2706, 0.1394, 0.7848], ["S", "4e", 0.2718, 0.673, 0.7237], ["S", "4e", 0.2743, 0.5286, 0.006], ["S", "4e", 0.4483, 0.176, 0.0728]], "relaxed_in": "r²SCAN", "starting_structure": "a guess, made by putting other elements into another crystal's structure, and relaxing or resizing it with learned potentials"}, "ground_state": {"method": "r²SCAN", "program": "dft", "energy_above_hull_meV_per_atom": 0, "magnetic_order": "none"}, "notes_on_the_results": {"notes": ["Where the asymmetry is near 1, Vzz's sign and axis say little."]}, "run_times": {"this_property": ["r²SCAN single point with electric field gradients (36 atoms, 60 k-points): 44 s on 16 vCPUs (Intel Xeon)."]}}